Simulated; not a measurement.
{"formula": "TaW3", "space_group": "Fm-3m", "property": "pair of antisites", "of": {"defect": "Ta and W on each other's sites", "charge": 0}, "method": {"name": "r²SCAN supercell, relaxed in a fixed cell", "program": "dft", "known_error": "It wasn't checked against measurement; in seven tests a larger cell changed it by up to 0.34 eV, and may change it by more where the two atoms aren't neighbours or leave their sites."}, "notes": ["Two nearby atoms of unlike elements, from among Ta and W, were exchanged in a supercell of 64 atoms that repeats every 11.1 Å, and all atoms were relaxed in the fixed cell.", "An element's sites are numbered in the order in which the structure lists them.", "The values leave out spin–orbit coupling."], "values": {"energy_to_exchange_two_nearby_atoms_eV": 0.03}, "structure": {"cell": {"a": 6.39}, "sites": [["Ta", "4a", 0, 0, 0], ["W", "4b", 0.5, 0.5, 0.5], ["W", "8c", 0.25, 0.25, 0.25]], "relaxed_in": "r²SCAN", "starting_structure": "an ordered model of a disordered alloy, made by putting other elements into a structure from the Materials Project or the Crystallography Open Database and relaxing it with the learned potential PET-OMat"}, "ground_state": {"method": "r²SCAN", "program": "dft", "energy_above_hull_meV_per_atom": 6, "magnetic_order": "none"}, "notes_on_the_results": {"notes": ["The cheapest pair is Ta–W1 (3.19 Å), whose exchange takes 0.03 eV.", "The mean distance to the atoms that were nearest to each site goes from 2.77 to 2.75 Å with W on Ta's site (8 W) and from 2.77 to 2.78 Å with Ta on W1's site (8 W).", "A learned potential (PET-OMat) gave DFT its first guesses, and found no other low minimum by pushing the atoms around this pair, leaving aside any in which it goes back. Also relaxed: Ta–W2 (2.77 Å), 0.10 eV higher."]}, "run_times": {"this_property": ["The learned potential PET-OMat, relaxations of a supercell with an antisite pair (64 atoms, 2 defect positions): 19 s on 16 vCPUs (AMD EPYC).", "r²SCAN relaxation in a fixed cell, 3 runs (64 atoms, 3×3×3 k-mesh, 4 steps): 60 to 68 s each on 16 vCPUs (AMD EPYC), summing to 3.1 min.", "r²SCAN single point, 6 runs (64 atoms): from 77 s (3×3×3 k-mesh, spin-polarised) to 3.4 min (6×6×6 k-mesh) on 16 vCPUs (AMD EPYC), summing to 13 min.", "r²SCAN single point, 2 runs (4 atoms): 4 s (432 k-points) and 6 s (3,456 k-points) on 4 vCPUs (AMD EPYC).", "Together these used 4.3 vCPU-hours.", "Its runs, timed or not, include those on the perfect crystal."]}}